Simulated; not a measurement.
{"formula": "Ta3Mo2Ir", "space_group": "P4/mmm", "property": "Mössbauer parameters", "of": {"nucleus": "193Ir"}, "method": {"name": "r²SCAN", "program": "dft", "known_error": "These runs use's own PAW data, which differ from the ground state's."}, "notes": ["Spin–orbit coupling is left out, which can move the gradients at and beside Ta and Ir. In our tests it moved some heavy elements' by next to nothing, and Bi's in Bi₂Se₃ by over half."], "values": {"sites": {"Ir": {"isomer_shift_mm_per_s": 1.33, "quadrupole_splitting_mm_per_s": -4.21, "Vzz_1e21_V_per_m2": -27.3, "asymmetry": 0, "Vzz_axis": "along c"}}}, "structure": {"cell": {"a": 3.222, "c": 9.535}, "sites": [["Ta", "1a", 0, 0, 0], ["Ta", "2g", 0, 0, 0.3311], ["Mo", "2h", 0.5, 0.5, 0.1708], ["Ir", "1d", 0.5, 0.5, 0.5]], "relaxed_in": "r²SCAN", "starting_structure": "a calculated one from the Alexandria database"}, "ground_state": {"method": "r²SCAN", "program": "dft", "energy_above_hull_meV_per_atom": 60, "magnetic_order": "none"}, "notes_on_the_results": {"notes": ["The parameters are for atoms at rest. Velocities are for the γ ray of 73 keV. The splitting has the sign of eQVzz, for the ground level's tabulated quadrupole moment Q of +751 mb (Stone, IAEA, INDC(NDS)-0833, 2021).", "By Löwdin's projections in the DFT code, Ir's d orbitals hold 7.94 electrons, and dxy + dx²−y² − (dxz + dyz)/2 − dz² is +0.04, with z along the axis of Vzz. These counts move charge from anions to cations, so they compare only between sites with like neighbours, and to about 0.03 electron. A positive imbalance makes Vzz more positive, but uneven p orbitals, which aren't counted, often outweigh it.", "The isomer shift is against Ir metal, from the density at the nucleus by a straight line that is fitted to the measured shifts of 7 sites. So few sites make the known error itself unsure, and five of them are complex ions, which we calculated in salts of our own choice.", "The remaining notes are on the crystal's structure and ground state.", "The crystal lies 60 meV per atom above another structure of this formula, one built by analogy with a form of Ta₃Mo₂Al, in space group Cmmm."]}, "run_times": {"this_property": ["r²SCAN single point with electric field gradients (6 atoms, 3,888 k-points): 2.0 min on 4 vCPUs (Intel Xeon).", "r²SCAN single point with electric field gradients on a coarser k-mesh as a check (6 atoms, 1,960 k-points): 39 s on 4 vCPUs (Intel Xeon).", "r²SCAN single point (6 atoms, 864 k-points): 7 s on 4 vCPUs (AMD EPYC).", "Together these used 11 vCPU-minutes."]}}